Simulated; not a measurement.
{"material": "amorphous Nb₀.₆Dy₀.₄O₂.₁ on 4H-SiC", "family": "amorphous insulators on GaN and silicon carbide", "design": {"channel": "4H-SiC", "host": "Nb", "guest": "Dy", "share": 0.4, "nitrogen": 0}, "what": "one periodic stack of amorphous Nb₀.₆Dy₀.₄O₂.₁ and 4H-SiC(0001), with two interfaces", "formula": "Dy12Nb18C120H24O75Si120", "method": "Quenched from the melt with the learned potential PET-MAD, and partly relaxed in r²SCAN (our DFT code) with the channel's inner planes held. The barriers use this stack's line-up, HSE06 edges for the channel, and dielectric-dependent PBE0 edges for the vibrating glass. The channel is two mirrored halves, whose backs are capped with hydrogen and face each other across a gap.", "check_against_measurements": {"summary": "Barriers for holes were compared with 18 photoemission values from three groups, mostly of simple oxides on GaN. A change of insulator within one group's values was 0.63 eV off, against 1.03 eV for predicting no change, but among the metal oxides alone it was hardly better than predicting no change. Barriers for electrons failed the same check (1.6 eV off, no better than no change), and oxynitrides, the interface's own dipole and the other properties are unchecked.", "properties": {"barrier for holes": {"bar": "missed, with an error in a change of 0.63 eV, where 0.5 was allowed and predicting no change gives 1.03", "least_change_taken_as_resolved": "0.65 eV"}}, "failed": {"barrier for electrons": "an error in a change of 1.63 eV, against a bar of 0.50 and 1.60 for predicting no change"}}, "known_limit": "Against 12 measured cases on GaN and SiC, ten of this method's conduction edges were within about 0.8 eV, as often high as low. MgO's was about 3 eV too low, and that of an oxide of Al and Ti 1.5 eV too high. So a change in the barrier for electrons between insulators was no better than predicting none. Where our DFT code holds a lanthanide's 4f shell in the core, it uses pslibrary's PAW files with an added f projector. That projector was set by agreement with VASP, so a repeat in VASP isn't wholly independent.", "caveats": ["The learned potential treated Dy as Y. DFT has Dy with its 4f shell in the core, so the edges leave out any 4f levels.", "By our own rule, a cell is partly crystallised if its cations' strongest Bragg peak is over half a perfect crystal's. Glassy ones have 0.15 to 0.4 of it, and some lie between.", "The hybrid's gaps of these glasses can miss those of real films by about 2 eV either way. Silica's is 9.9 eV against a measured 8.9 (Afanas'ev and Stesmans, 2000), and MgO's barriers on GaN are 2.3 eV for holes and 0.1 for electrons, against a measured 1.2 and 2.8 (Supardan and colleagues, 2019)."], "quench_ps": 13.8, "partly_crystallised": false, "strongest_bragg_peak_of_the_cations": 0.367, "barriers_ev": {"electrons": 0.222, "holes": 1.849}, "r2scan_gap_at_one_k_point_ev": 2.03, "largest_force_left_ev_angstrom": 0.179, "structure_from_learned_potential": {"lattice_angstrom": [[9.228, 5.328, 0.0], [-9.228, 5.328, 0.0], [0.0, 0.0, 45.576]], "sites_fractional": [["Si", 0.9981, 0.4976, 0.6019], ["Si", 0.1663, 0.836, 0.6017], ["Si", 0.0021, 0.0019, 0.6018], ["Si", 0.1634, 0.3298, 0.6034], ["Si", 0.3333, 0.6673, 0.5943], ["Si", 0.3355, 0.1688, 0.6017], ["Si", 0.505, 0.503, 0.6014], ["Si", 0.6715, 0.8347, 0.6018], ["Si", 0.5037, 0.0064, 0.6032], ["Si", 0.6684, 0.3339, 0.6017], ["Si", 0.8342, 0.6686, 0.6016], ["Si", 0.8341, 0.1659, 0.6013], ["C", 0.1663, 0.6678, 0.5878], ["C", 0.3352, 0.0003, 0.5883], ["C", 0.1676, 0.168, 0.5877], ["C", 0.3332, 0.4987, 0.5888], ["C", 0.5023, 0.8358, 0.5891], ["C", 0.5024, 0.336, 0.5877], ["C", 0.6683, 0.6687, 0.5872], ["C", 0.8346, 0.0003, 0.5874], ["C", 0.6686, 0.1676, 0.5874], ["C", 0.8341, 0.5019, 0.5879], ["C", 0.0005, 0.8347, 0.5875], ["C", 0.0005, 0.3326, 0.5877], ["Si", 0.166, 0.6669, 0.5456], ["Si", 0.3337, 0.0005, 0.5466], ["Si", 0.1662, 0.1666, 0.5465], ["Si", 0.3329, 0.4987, 0.5459], ["Si", 0.5011, 0.8347, 0.5459], ["Si", 0.5008, 0.3339, 0.5463], ["Si", 0.6676, 0.667, 0.546], ["Si", 0.834, 0.0001, 0.5462], ["Si", 0.667, 0.1672, 0.5463], ["Si", 0.8329, 0.4999, 0.5465], ["Si", 1.0, 0.834, 0.5462], ["Si", 0.9995, 0.3324, 0.5464], ["C", 0.1667, 0.5, 0.5323], ["C", 0.3333, 0.8333, 0.5323], ["C", 0.1667, 1.0, 0.5323], ["C", 0.3333, 0.3333, 0.5323], ["C", 0.5, 0.6667, 0.5323], ["C", 0.5, 0.1667, 0.5323], ["C", 0.6667, 0.5, 0.5323], ["C", 0.8333, 0.8333, 0.5323], ["C", 0.6667, 1.0, 0.5323], ["C", 0.8333, 0.3333, 0.5323], ["C", 0.0, 0.6667, 0.5323], ["C", 0.0, 0.1667, 0.5323], ["Si", 0.1667, 0.5, 0.4908], ["Si", 0.3333, 0.8333, 0.4908], ["Si", 0.1667, 1.0, 0.4908], ["Si", 0.3333, 0.3333, 0.4908], ["Si", 0.5, 0.6667, 0.4908], ["Si", 0.5, 0.1667, 0.4908], ["Si", 0.6667, 0.5, 0.4908], ["Si", 0.8333, 0.8333, 0.4908], ["Si", 0.6667, 1.0, 0.4908], ["Si", 0.8333, 0.3333, 0.4908], ["Si", 0.0, 0.6667, 0.4908], ["Si", 0.0, 0.1667, 0.4908], ["C", 0.1667, 0.6667, 0.477], ["C", 0.3333, 0.0, 0.477], ["C", 0.1667, 0.1667, 0.477], ["C", 0.3333, 0.5, 0.477], ["C", 0.5, 0.8333, 0.477], ["C", 0.5, 0.3333, 0.477], ["C", 0.6667, 0.6667, 0.477], ["C", 0.8333, 0.0, 0.477], ["C", 0.6667, 0.1667, 0.477], ["C", 0.8333, 0.5, 0.477], ["C", 0.0, 0.8333, 0.477], ["C", 0.0, 0.3333, 0.477], ["Si", 0.1667, 0.6667, 0.4355], ["Si", 0.3333, 0.0, 0.4355], ["Si", 0.1667, 0.1667, 0.4355], ["Si", 0.3333, 0.5, 0.4355], ["Si", 0.5, 0.8333, 0.4355], ["Si", 0.5, 0.3333, 0.4355], ["Si", 0.6667, 0.6667, 0.4355], ["Si", 0.8333, 0.0, 0.4355], ["Si", 0.6667, 0.1667, 0.4355], ["Si", 0.8333, 0.5, 0.4355], ["Si", 0.0, 0.8333, 0.4355], ["Si", 0.0, 0.3333, 0.4355], ["C", 1.0, 0.5, 0.4219], ["C", 0.1667, 0.8333, 0.4219], ["C", 0.0, 0.0, 0.4219], ["C", 0.1667, 0.3333, 0.4219], ["C", 0.3333, 0.6667, 0.4219], ["C", 0.3333, 0.1667, 0.4219], ["C", 0.5, 0.5, 0.4219], ["C", 0.6667, 0.8333, 0.4219], ["C", 0.5, 1.0, 0.4219], ["C", 0.6667, 0.3333, 0.4219], ["C", 0.8333, 0.6667, 0.4219], ["C", 0.8333, 0.1667, 0.4219], ["Si", 1.0, 0.5, 0.3803], ["Si", 0.1667, 0.8333, 0.3803], ["Si", 0.0, 0.0, 0.3803], ["Si", 0.1667, 0.3333, 0.3803], ["Si", 0.3333, 0.6667, 0.3803], ["Si", 0.3333, 0.1667, 0.3803], ["Si", 0.5, 0.5, 0.3803], ["Si", 0.6667, 0.8333, 0.3803], ["Si", 0.5, 1.0, 0.3803], ["Si", 0.6667, 0.3333, 0.3803], ["Si", 0.8333, 0.6667, 0.3803], ["Si", 0.8333, 0.1667, 0.3803], ["C", 0.1667, 0.6667, 0.3665], ["C", 0.3333, 0.0, 0.3665], ["C", 0.1667, 0.1667, 0.3665], ["C", 0.3333, 0.5, 0.3665], ["C", 0.5, 0.8333, 0.3665], ["C", 0.5, 0.3333, 0.3665], ["C", 0.6667, 0.6667, 0.3665], ["C", 0.8333, 0.0, 0.3665], ["C", 0.6667, 0.1667, 0.3665], ["C", 0.8333, 0.5, 0.3665], ["C", 0.0, 0.8333, 0.3665], ["C", 0.0, 0.3333, 0.3665], ["H", 0.1667, 0.6667, 0.343], ["H", 0.3333, 0.0, 0.343], ["H", 0.1667, 0.1667, 0.343], ["H", 0.3333, 0.5, 0.343], ["H", 0.5, 0.8333, 0.343], ["H", 0.5, 0.3333, 0.343], ["H", 0.6667, 0.6667, 0.343], ["H", 0.8333, 0.0, 0.343], ["H", 0.6667, 0.1667, 0.343], ["H", 0.8333, 0.5, 0.343], ["H", 0.0, 0.8333, 0.343], ["H", 0.0, 0.3333, 0.343], ["Si", 0.0013, 0.5066, 0.0004], ["Si", 0.1626, 0.8391, 0.9995], ["Si", 0.9978, 0.0017, 0.9999], ["Si", 0.1634, 0.336, 0.0006], ["Si", 0.3293, 0.6712, 0.0007], ["Si", 0.3298, 0.173, 0.9994], ["Si", 0.4989, 0.505, 0.997], ["Si", 0.6619, 0.8359, 0.0002], ["Si", 0.4966, 0.9993, 0.0005], ["Si", 0.6634, 0.3372, 1.0], ["Si", 0.8295, 0.6702, 0.9996], ["Si", 0.8324, 0.1765, 0.9994], ["C", 0.1647, 0.6724, 0.0139], ["C", 0.3317, 0.005, 0.0131], ["C", 0.1637, 0.1694, 0.0141], ["C", 0.3317, 0.5038, 0.0127], ["C", 0.4963, 0.8346, 0.0147], ["C", 0.4977, 0.338, 0.0129], ["C", 0.663, 0.6696, 0.0133], ["C", 0.8309, 0.0053, 0.0124], ["C", 0.6628, 0.1688, 0.0134], ["C", 0.832, 0.5026, 0.0134], ["C", 0.9967, 0.8358, 0.0142], ["C", 0.9993, 0.339, 0.0142], ["Si", 0.1662, 0.6677, 0.0553], ["Si", 0.333, 0.0011, 0.0549], ["Si", 0.1663, 0.1669, 0.0553], ["Si", 0.3336, 0.5007, 0.0547], ["Si", 0.4993, 0.8332, 0.0556], ["Si", 0.4996, 0.3344, 0.0547], ["Si", 0.6657, 0.6668, 0.0548], ["Si", 0.833, 0.0009, 0.0547], ["Si", 0.6659, 0.167, 0.055], ["Si", 0.8332, 0.5004, 0.055], ["Si", 0.9995, 0.8337, 0.0552], ["Si", 0.9999, 0.3342, 0.0554], ["C", 0.1667, 0.5, 0.0689], ["C", 0.3333, 0.8333, 0.0689], ["C", 0.1667, 1.0, 0.0689], ["C", 0.3333, 0.3333, 0.0689], ["C", 0.5, 0.6667, 0.0689], ["C", 0.5, 0.1667, 0.0689], ["C", 0.6667, 0.5, 0.0689], ["C", 0.8333, 0.8333, 0.0689], ["C", 0.6667, 1.0, 0.0689], ["C", 0.8333, 0.3333, 0.0689], ["C", 0.0, 0.6667, 0.0689], ["C", 0.0, 0.1667, 0.0689], ["Si", 0.1667, 0.5, 0.1105], ["Si", 0.3333, 0.8333, 0.1105], ["Si", 0.1667, 1.0, 0.1105], ["Si", 0.3333, 0.3333, 0.1105], ["Si", 0.5, 0.6667, 0.1105], ["Si", 0.5, 0.1667, 0.1105], ["Si", 0.6667, 0.5, 0.1105], ["Si", 0.8333, 0.8333, 0.1105], ["Si", 0.6667, 1.0, 0.1105], ["Si", 0.8333, 0.3333, 0.1105], ["Si", 0.0, 0.6667, 0.1105], ["Si", 0.0, 0.1667, 0.1105], ["C", 0.1667, 0.6667, 0.1243], ["C", 0.3333, 0.0, 0.1243], ["C", 0.1667, 0.1667, 0.1243], ["C", 0.3333, 0.5, 0.1243], ["C", 0.5, 0.8333, 0.1243], ["C", 0.5, 0.3333, 0.1243], ["C", 0.6667, 0.6667, 0.1243], ["C", 0.8333, 0.0, 0.1243], ["C", 0.6667, 0.1667, 0.1243], ["C", 0.8333, 0.5, 0.1243], ["C", 0.0, 0.8333, 0.1243], ["C", 0.0, 0.3333, 0.1243], ["Si", 0.1667, 0.6667, 0.1657], ["Si", 0.3333, 0.0, 0.1657], ["Si", 0.1667, 0.1667, 0.1657], ["Si", 0.3333, 0.5, 0.1657], ["Si", 0.5, 0.8333, 0.1657], ["Si", 0.5, 0.3333, 0.1657], ["Si", 0.6667, 0.6667, 0.1657], ["Si", 0.8333, 0.0, 0.1657], ["Si", 0.6667, 0.1667, 0.1657], ["Si", 0.8333, 0.5, 0.1657], ["Si", 0.0, 0.8333, 0.1657], ["Si", 0.0, 0.3333, 0.1657], ["C", 1.0, 0.5, 0.1794], ["C", 0.1667, 0.8333, 0.1794], ["C", 0.0, 0.0, 0.1794], ["C", 0.1667, 0.3333, 0.1794], ["C", 0.3333, 0.6667, 0.1794], ["C", 0.3333, 0.1667, 0.1794], ["C", 0.5, 0.5, 0.1794], ["C", 0.6667, 0.8333, 0.1794], ["C", 0.5, 1.0, 0.1794], ["C", 0.6667, 0.3333, 0.1794], ["C", 0.8333, 0.6667, 0.1794], ["C", 0.8333, 0.1667, 0.1794], ["Si", 1.0, 0.5, 0.221], ["Si", 0.1667, 0.8333, 0.221], ["Si", 0.0, 0.0, 0.221], ["Si", 0.1667, 0.3333, 0.221], ["Si", 0.3333, 0.6667, 0.221], ["Si", 0.3333, 0.1667, 0.221], ["Si", 0.5, 0.5, 0.221], ["Si", 0.6667, 0.8333, 0.221], ["Si", 0.5, 1.0, 0.221], ["Si", 0.6667, 0.3333, 0.221], ["Si", 0.8333, 0.6667, 0.221], ["Si", 0.8333, 0.1667, 0.221], ["C", 0.1667, 0.6667, 0.2348], ["C", 0.3333, 0.0, 0.2348], ["C", 0.1667, 0.1667, 0.2348], ["C", 0.3333, 0.5, 0.2348], ["C", 0.5, 0.8333, 0.2348], ["C", 0.5, 0.3333, 0.2348], ["C", 0.6667, 0.6667, 0.2348], ["C", 0.8333, 0.0, 0.2348], ["C", 0.6667, 0.1667, 0.2348], ["C", 0.8333, 0.5, 0.2348], ["C", 0.0, 0.8333, 0.2348], ["C", 0.0, 0.3333, 0.2348], ["H", 0.1667, 0.6667, 0.2583], ["H", 0.3333, 0.0, 0.2583], ["H", 0.1667, 0.1667, 0.2583], ["H", 0.3333, 0.5, 0.2583], ["H", 0.5, 0.8333, 0.2583], ["H", 0.5, 0.3333, 0.2583], ["H", 0.6667, 0.6667, 0.2583], ["H", 0.8333, 0.0, 0.2583], ["H", 0.6667, 0.1667, 0.2583], ["H", 0.8333, 0.5, 0.2583], ["H", 0.0, 0.8333, 0.2583], ["H", 0.0, 0.3333, 0.2583], ["O", 0.7583, 0.125, 0.8685], ["Nb", 0.6382, 0.1818, 0.6676], ["O", 0.3517, 0.2012, 0.8261], ["O", 0.0082, 0.426, 0.9109], ["O", 0.8715, 0.9522, 0.7402], ["O", 0.9828, 0.0835, 0.8584], ["O", 0.4915, 0.6337, 0.8179], ["Dy", 0.8136, 0.4898, 0.7189], ["O", 0.5227, 0.0216, 0.6385], ["O", 0.1144, 0.2185, 0.8051], ["O", 0.925, 0.2106, 0.7693], ["O", 0.6958, 0.1747, 0.8073], ["O", 0.2765, 0.3049, 0.9115], ["O", 0.1425, 0.0203, 0.915], ["Nb", 0.0145, 0.8046, 0.6681], ["O", 0.2661, 0.2838, 0.7588], ["O", 0.4768, 0.964, 0.8527], ["Nb", 0.5017, 0.8313, 0.9361], ["Nb", 0.9033, 0.838, 0.7651], ["O", 0.0929, 0.9138, 0.8486], ["O", 0.1527, 0.3254, 0.9645], ["O", 0.6904, 0.2023, 0.9134], ["Dy", 0.4908, 0.7236, 0.8659], ["O", 0.9998, 0.0026, 0.6381], ["O", 0.1104, 0.9669, 0.777], ["Dy", 0.3313, 0.0173, 0.9341], ["O", 0.4881, 0.9797, 0.9643], ["O", 0.8289, 0.6244, 0.8463], ["O", 0.8169, 0.3184, 0.69], ["O", 0.8274, 0.6733, 0.9645], ["O", 0.8293, 0.6771, 0.6378], ["O", 0.4995, 0.5051, 0.9615], ["O", 0.1294, 0.9631, 0.6895], ["O", 0.7168, 0.2826, 0.748], ["O", 0.9104, 0.6859, 0.7487], ["Dy", 0.2172, 0.1832, 0.671], ["O", 0.6941, 0.0266, 0.689], ["O", 0.2376, 0.6005, 0.6838], ["O", 0.2893, 0.3769, 0.8517], ["O", 0.5478, 0.5546, 0.8803], ["Dy", 0.5257, 0.4309, 0.9193], ["O", 0.1877, 0.4963, 0.7921], ["O", 0.9846, 0.651, 0.69], ["O", 0.3197, 0.3877, 0.6959], ["Nb", 0.1823, 0.4491, 0.8336], ["Nb", 0.3443, 0.5595, 0.708], ["O", 0.6413, 0.8604, 0.9069], ["Nb", 0.1307, 0.1782, 0.9363], ["Nb", 0.539, 0.721, 0.7793], ["O", 0.8729, 0.8829, 0.8068], ["Dy", 0.7552, 0.0788, 0.7378], ["O", 0.795, 0.4914, 0.9131], ["O", 0.9904, 0.1544, 0.686], ["O", 0.3198, 0.1783, 0.9631], ["O", 0.5195, 0.5233, 0.6372], ["Nb", 0.2502, 0.1493, 0.7891], ["O", 0.3227, 0.6823, 0.964], ["O", 0.7241, 0.876, 0.8507], ["Dy", 0.862, 0.1139, 0.8191], ["O", 0.8352, 0.2128, 0.9644], ["O", 0.1469, 0.8245, 0.6371], ["O", 0.0122, 0.514, 0.9636], ["O", 0.9831, 0.3586, 0.8413], ["O", 0.8748, 0.8428, 0.8904], ["O", 0.0032, 0.4976, 0.6366], ["O", 0.356, 0.6557, 0.9129], ["O", 0.6447, 0.3132, 0.8578], ["O", 0.2524, 0.6195, 0.8526], ["O", 0.6367, 0.4207, 0.7975], ["O", 0.339, 0.1729, 0.6365], ["Dy", 0.9658, 0.7943, 0.9304], ["O", 0.4586, 0.9438, 0.9101], ["O", 0.1257, 0.4208, 0.7288], ["O", 0.0058, 0.0038, 0.9641], ["O", 0.4148, 0.1367, 0.7737], ["O", 0.4008, 0.6298, 0.7496], ["Nb", 0.8343, 0.007, 0.6667], ["O", 0.5095, 0.1801, 0.6908], ["Nb", 0.6147, 0.2515, 0.7833], ["Nb", 0.8254, 0.0079, 0.8864], ["O", 0.9564, 0.1319, 0.9165], ["O", 0.1618, 0.3271, 0.6389], ["O", 0.1277, 0.721, 0.9139], ["O", 0.6826, 0.8392, 0.6376], ["O", 0.8338, 0.1542, 0.6377], ["Nb", 0.5625, 0.1194, 0.8754], ["O", 0.8336, 0.8315, 0.681], ["O", 0.4252, 0.1714, 0.8942], ["O", 0.5332, 0.6886, 0.691], ["O", 0.6381, 0.8357, 0.9646], ["Nb", 0.6518, 0.6467, 0.667], ["O", 0.1603, 0.8463, 0.9639], ["O", 0.683, 0.691, 0.7681], ["O", 0.6691, 0.5261, 0.6919], ["Dy", 0.0388, 0.3932, 0.6719], ["Nb", 0.1235, 0.342, 0.7652], ["Nb", 0.1626, 0.5878, 0.9294], ["O", 0.6197, 0.9187, 0.7729], ["Dy", 0.2174, 0.1429, 0.8677], ["O", 0.6677, 0.3226, 0.6373], ["Nb", 0.8973, 0.8249, 0.8468], ["Dy", 0.5362, 0.4454, 0.8381], ["O", 0.6688, 0.343, 0.9636], ["Nb", 0.8143, 0.3459, 0.9368], ["Dy", 0.869, 0.4592, 0.8673]]}, "structure_after_r2scan": {"lattice_angstrom": [[9.228, 5.328, 0.0], [-9.228, 5.328, 0.0], [0.0, 0.0, 45.576]], "sites_fractional": [["Si", 0.9994, 0.4959, 0.6016], ["Si", 0.1652, 0.8323, 0.6017], ["Si", 0.0018, 0.9991, 0.6014], ["Si", 0.1641, 0.327, 0.603], ["Si", 0.333, 0.6651, 0.5945], ["Si", 0.335, 0.1655, 0.6017], ["Si", 0.5046, 0.5005, 0.6014], ["Si", 0.6704, 0.8312, 0.6015], ["Si", 0.5028, 0.0026, 0.6029], ["Si", 0.6682, 0.3303, 0.6019], ["Si", 0.8336, 0.6655, 0.6016], ["Si", 0.8339, 0.1632, 0.601], ["C", 0.1665, 0.6658, 0.5874], ["C", 0.3344, 0.9973, 0.5883], ["C", 0.1678, 0.1653, 0.5875], ["C", 0.3332, 0.4968, 0.5887], ["C", 0.5019, 0.8332, 0.5888], ["C", 0.5022, 0.3333, 0.588], ["C", 0.6679, 0.6659, 0.5871], ["C", 0.8341, 0.9978, 0.5873], ["C", 0.6682, 0.1649, 0.5874], ["C", 0.8339, 0.499, 0.5881], ["C", 0.9999, 0.832, 0.5875], ["C", 0.0005, 0.3303, 0.5877], ["Si", 0.1661, 0.6667, 0.5455], ["Si", 0.3335, 0.9998, 0.5467], ["Si", 0.1662, 0.1661, 0.5464], ["Si", 0.3329, 0.4985, 0.5458], ["Si", 0.5008, 0.8341, 0.5458], ["Si", 0.5009, 0.3335, 0.5465], ["Si", 0.6676, 0.6665, 0.5461], ["Si", 0.8339, 0.9996, 0.5461], ["Si", 0.6668, 0.1667, 0.5463], ["Si", 0.8328, 0.4993, 0.5466], ["Si", 0.9999, 0.8335, 0.5463], ["Si", 0.9994, 0.3318, 0.5464], ["C", 0.1667, 0.5, 0.5323], ["C", 0.3333, 0.8333, 0.5323], ["C", 0.1667, 1.0, 0.5323], ["C", 0.3333, 0.3333, 0.5323], ["C", 0.5, 0.6667, 0.5323], ["C", 0.5, 0.1667, 0.5323], ["C", 0.6667, 0.5, 0.5323], ["C", 0.8333, 0.8333, 0.5323], ["C", 0.6667, 1.0, 0.5323], ["C", 0.8333, 0.3333, 0.5323], ["C", 0.0, 0.6667, 0.5323], ["C", 0.0, 0.1667, 0.5323], ["Si", 0.1667, 0.5, 0.4908], ["Si", 0.3333, 0.8333, 0.4908], ["Si", 0.1667, 1.0, 0.4908], ["Si", 0.3333, 0.3333, 0.4908], ["Si", 0.5, 0.6667, 0.4908], ["Si", 0.5, 0.1667, 0.4908], ["Si", 0.6667, 0.5, 0.4908], ["Si", 0.8333, 0.8333, 0.4908], ["Si", 0.6667, 1.0, 0.4908], ["Si", 0.8333, 0.3333, 0.4908], ["Si", 0.0, 0.6667, 0.4908], ["Si", 0.0, 0.1667, 0.4908], ["C", 0.1667, 0.6667, 0.477], ["C", 0.3333, 0.0, 0.477], ["C", 0.1667, 0.1667, 0.477], ["C", 0.3333, 0.5, 0.477], ["C", 0.5, 0.8333, 0.477], ["C", 0.5, 0.3333, 0.477], ["C", 0.6667, 0.6667, 0.477], ["C", 0.8333, 0.0, 0.477], ["C", 0.6667, 0.1667, 0.477], ["C", 0.8333, 0.5, 0.477], ["C", 0.0, 0.8333, 0.477], ["C", 0.0, 0.3333, 0.477], ["Si", 0.1667, 0.6667, 0.4355], ["Si", 0.3333, 0.0, 0.4355], ["Si", 0.1667, 0.1667, 0.4355], ["Si", 0.3333, 0.5, 0.4355], ["Si", 0.5, 0.8333, 0.4355], ["Si", 0.5, 0.3333, 0.4355], ["Si", 0.6667, 0.6667, 0.4355], ["Si", 0.8333, 0.0, 0.4355], ["Si", 0.6667, 0.1667, 0.4355], ["Si", 0.8333, 0.5, 0.4355], ["Si", 0.0, 0.8333, 0.4355], ["Si", 0.0, 0.3333, 0.4355], ["C", 1.0, 0.5, 0.4219], ["C", 0.1667, 0.8333, 0.4219], ["C", 0.0, 0.0, 0.4219], ["C", 0.1667, 0.3333, 0.4219], ["C", 0.3333, 0.6667, 0.4219], ["C", 0.3333, 0.1667, 0.4219], ["C", 0.5, 0.5, 0.4219], ["C", 0.6667, 0.8333, 0.4219], ["C", 0.5, 1.0, 0.4219], ["C", 0.6667, 0.3333, 0.4219], ["C", 0.8333, 0.6667, 0.4219], ["C", 0.8333, 0.1667, 0.4219], ["Si", 1.0, 0.5, 0.3803], ["Si", 0.1667, 0.8333, 0.3803], ["Si", 0.0, 0.0, 0.3803], ["Si", 0.1667, 0.3333, 0.3803], ["Si", 0.3333, 0.6667, 0.3803], ["Si", 0.3333, 0.1667, 0.3803], ["Si", 0.5, 0.5, 0.3803], ["Si", 0.6667, 0.8333, 0.3803], ["Si", 0.5, 1.0, 0.3803], ["Si", 0.6667, 0.3333, 0.3803], ["Si", 0.8333, 0.6667, 0.3803], ["Si", 0.8333, 0.1667, 0.3803], ["C", 0.1667, 0.6667, 0.3665], ["C", 0.3333, 0.0, 0.3665], ["C", 0.1667, 0.1667, 0.3665], ["C", 0.3333, 0.5, 0.3665], ["C", 0.5, 0.8333, 0.3665], ["C", 0.5, 0.3333, 0.3665], ["C", 0.6667, 0.6667, 0.3665], ["C", 0.8333, 0.0, 0.3665], ["C", 0.6667, 0.1667, 0.3665], ["C", 0.8333, 0.5, 0.3665], ["C", 0.0, 0.8333, 0.3665], ["C", 0.0, 0.3333, 0.3665], ["H", 0.1667, 0.6667, 0.343], ["H", 0.3333, 0.0, 0.343], ["H", 0.1667, 0.1667, 0.343], ["H", 0.3333, 0.5, 0.343], ["H", 0.5, 0.8333, 0.343], ["H", 0.5, 0.3333, 0.343], ["H", 0.6667, 0.6667, 0.343], ["H", 0.8333, 0.0, 0.343], ["H", 0.6667, 0.1667, 0.343], ["H", 0.8333, 0.5, 0.343], ["H", 0.0, 0.8333, 0.343], ["H", 0.0, 0.3333, 0.343], ["Si", 0.0043, 0.5043, 0.0008], ["Si", 0.1618, 0.8351, 0.0002], ["Si", 0.9993, 0.9992, 0.0009], ["Si", 0.1643, 0.3314, 0.0001], ["Si", 0.3322, 0.6688, 0.0013], ["Si", 0.3323, 0.1687, 0.9987], ["Si", 0.4989, 0.5018, 0.9975], ["Si", 0.6648, 0.8339, 0.001], ["Si", 0.4977, 0.9955, 0.0003], ["Si", 0.6645, 0.3348, 0.9996], ["Si", 0.8302, 0.6685, 0.9999], ["Si", 0.8335, 0.1733, 0.9997], ["C", 0.167, 0.6704, 0.0141], ["C", 0.3328, 0.0016, 0.0129], ["C", 0.1668, 0.167, 0.0139], ["C", 0.3315, 0.5002, 0.0127], ["C", 0.4988, 0.8326, 0.0149], ["C", 0.4989, 0.335, 0.0126], ["C", 0.6635, 0.6668, 0.0136], ["C", 0.8326, 0.0036, 0.0128], ["C", 0.6635, 0.1665, 0.0131], ["C", 0.8335, 0.5003, 0.013], ["C", 0.9969, 0.8332, 0.0147], ["C", 0.0009, 0.3359, 0.014], ["Si", 0.1665, 0.6672, 0.0554], ["Si", 0.3333, 0.0006, 0.0548], ["Si", 0.1671, 0.1667, 0.0551], ["Si", 0.3332, 0.4998, 0.0547], ["Si", 0.4996, 0.8329, 0.0557], ["Si", 0.4997, 0.3335, 0.0546], ["Si", 0.6657, 0.6663, 0.0549], ["Si", 0.8332, 0.0007, 0.0549], ["Si", 0.6659, 0.1666, 0.0549], ["Si", 0.8333, 0.4999, 0.0549], ["Si", 0.9994, 0.8332, 0.0554], ["Si", 0.0003, 0.3337, 0.0553], ["C", 0.1667, 0.5, 0.0689], ["C", 0.3333, 0.8333, 0.0689], ["C", 0.1667, 1.0, 0.0689], ["C", 0.3333, 0.3333, 0.0689], ["C", 0.5, 0.6667, 0.0689], ["C", 0.5, 0.1667, 0.0689], ["C", 0.6667, 0.5, 0.0689], ["C", 0.8333, 0.8333, 0.0689], ["C", 0.6667, 1.0, 0.0689], ["C", 0.8333, 0.3333, 0.0689], ["C", 0.0, 0.6667, 0.0689], ["C", 0.0, 0.1667, 0.0689], ["Si", 0.1667, 0.5, 0.1105], ["Si", 0.3333, 0.8333, 0.1105], ["Si", 0.1667, 1.0, 0.1105], ["Si", 0.3333, 0.3333, 0.1105], ["Si", 0.5, 0.6667, 0.1105], ["Si", 0.5, 0.1667, 0.1105], ["Si", 0.6667, 0.5, 0.1105], ["Si", 0.8333, 0.8333, 0.1105], ["Si", 0.6667, 1.0, 0.1105], ["Si", 0.8333, 0.3333, 0.1105], ["Si", 0.0, 0.6667, 0.1105], ["Si", 0.0, 0.1667, 0.1105], ["C", 0.1667, 0.6667, 0.1243], ["C", 0.3333, 0.0, 0.1243], ["C", 0.1667, 0.1667, 0.1243], ["C", 0.3333, 0.5, 0.1243], ["C", 0.5, 0.8333, 0.1243], ["C", 0.5, 0.3333, 0.1243], ["C", 0.6667, 0.6667, 0.1243], ["C", 0.8333, 0.0, 0.1243], ["C", 0.6667, 0.1667, 0.1243], ["C", 0.8333, 0.5, 0.1243], ["C", 0.0, 0.8333, 0.1243], ["C", 0.0, 0.3333, 0.1243], ["Si", 0.1667, 0.6667, 0.1657], ["Si", 0.3333, 0.0, 0.1657], ["Si", 0.1667, 0.1667, 0.1657], ["Si", 0.3333, 0.5, 0.1657], ["Si", 0.5, 0.8333, 0.1657], ["Si", 0.5, 0.3333, 0.1657], ["Si", 0.6667, 0.6667, 0.1657], ["Si", 0.8333, 0.0, 0.1657], ["Si", 0.6667, 0.1667, 0.1657], ["Si", 0.8333, 0.5, 0.1657], ["Si", 0.0, 0.8333, 0.1657], ["Si", 0.0, 0.3333, 0.1657], ["C", 1.0, 0.5, 0.1794], ["C", 0.1667, 0.8333, 0.1794], ["C", 0.0, 0.0, 0.1794], ["C", 0.1667, 0.3333, 0.1794], ["C", 0.3333, 0.6667, 0.1794], ["C", 0.3333, 0.1667, 0.1794], ["C", 0.5, 0.5, 0.1794], ["C", 0.6667, 0.8333, 0.1794], ["C", 0.5, 1.0, 0.1794], ["C", 0.6667, 0.3333, 0.1794], ["C", 0.8333, 0.6667, 0.1794], ["C", 0.8333, 0.1667, 0.1794], ["Si", 1.0, 0.5, 0.221], ["Si", 0.1667, 0.8333, 0.221], ["Si", 0.0, 0.0, 0.221], ["Si", 0.1667, 0.3333, 0.221], ["Si", 0.3333, 0.6667, 0.221], ["Si", 0.3333, 0.1667, 0.221], ["Si", 0.5, 0.5, 0.221], ["Si", 0.6667, 0.8333, 0.221], ["Si", 0.5, 1.0, 0.221], ["Si", 0.6667, 0.3333, 0.221], ["Si", 0.8333, 0.6667, 0.221], ["Si", 0.8333, 0.1667, 0.221], ["C", 0.1667, 0.6667, 0.2348], ["C", 0.3333, 0.0, 0.2348], ["C", 0.1667, 0.1667, 0.2348], ["C", 0.3333, 0.5, 0.2348], ["C", 0.5, 0.8333, 0.2348], ["C", 0.5, 0.3333, 0.2348], ["C", 0.6667, 0.6667, 0.2348], ["C", 0.8333, 0.0, 0.2348], ["C", 0.6667, 0.1667, 0.2348], ["C", 0.8333, 0.5, 0.2348], ["C", 0.0, 0.8333, 0.2348], ["C", 0.0, 0.3333, 0.2348], ["H", 0.1667, 0.6667, 0.2583], ["H", 0.3333, 0.0, 0.2583], ["H", 0.1667, 0.1667, 0.2583], ["H", 0.3333, 0.5, 0.2583], ["H", 0.5, 0.8333, 0.2583], ["H", 0.5, 0.3333, 0.2583], ["H", 0.6667, 0.6667, 0.2583], ["H", 0.8333, 0.0, 0.2583], ["H", 0.6667, 0.1667, 0.2583], ["H", 0.8333, 0.5, 0.2583], ["H", 0.0, 0.8333, 0.2583], ["H", 0.0, 0.3333, 0.2583], ["O", 0.7213, 0.0619, 0.8698], ["Nb", 0.6388, 0.1715, 0.6672], ["O", 0.3512, 0.1694, 0.827], ["O", 0.0301, 0.4183, 0.912], ["O", 0.8952, 0.9174, 0.7415], ["O", 0.9789, 0.0585, 0.8568], ["O", 0.5156, 0.5944, 0.8181], ["Dy", 0.7969, 0.4576, 0.7187], ["O", 0.5215, 0.0136, 0.6383], ["O", 0.1002, 0.1368, 0.802], ["O", 0.9329, 0.1744, 0.7687], ["O", 0.7152, 0.1399, 0.8079], ["O", 0.2652, 0.2842, 0.9111], ["O", 0.1368, 0.0012, 0.9153], ["Nb", 0.0084, 0.7872, 0.6681], ["O", 0.2904, 0.243, 0.7625], ["O", 0.4301, 0.9705, 0.8504], ["Nb", 0.5131, 0.8203, 0.9366], ["Nb", 0.9228, 0.7948, 0.7652], ["O", 0.0939, 0.8841, 0.8495], ["O", 0.1531, 0.3146, 0.9639], ["O", 0.7327, 0.2426, 0.9079], ["Dy", 0.5108, 0.6736, 0.8692], ["O", 0.9985, 0.9991, 0.6376], ["O", 0.1234, 0.9088, 0.7779], ["Dy", 0.3256, 0.9911, 0.9343], ["O", 0.4896, 0.9717, 0.9642], ["O", 0.8301, 0.5875, 0.8475], ["O", 0.8195, 0.3098, 0.6881], ["O", 0.8257, 0.6721, 0.965], ["O", 0.8283, 0.6722, 0.6377], ["O", 0.4951, 0.4978, 0.9621], ["O", 0.1248, 0.9481, 0.689], ["O", 0.7215, 0.2378, 0.747], ["O", 0.9252, 0.6397, 0.7493], ["Dy", 0.2134, 0.1696, 0.6711], ["O", 0.6957, 0.0145, 0.6886], ["O", 0.2264, 0.5685, 0.6898], ["O", 0.2839, 0.3433, 0.8517], ["O", 0.5498, 0.5029, 0.8818], ["Dy", 0.4975, 0.3845, 0.9235], ["O", 0.1948, 0.4456, 0.7956], ["O", 0.9729, 0.6328, 0.6899], ["O", 0.3391, 0.3729, 0.6956], ["Nb", 0.1899, 0.4368, 0.8379], ["Nb", 0.3419, 0.5286, 0.7117], ["O", 0.6454, 0.8291, 0.9073], ["Nb", 0.1174, 0.1568, 0.9361], ["Nb", 0.5652, 0.6854, 0.7804], ["O", 0.8718, 0.8267, 0.8059], ["Dy", 0.7731, 0.0401, 0.7376], ["O", 0.8499, 0.5197, 0.9164], ["O", 0.9887, 0.1433, 0.6865], ["O", 0.3276, 0.169, 0.9619], ["O", 0.5164, 0.5184, 0.6372], ["Nb", 0.2623, 0.0962, 0.7902], ["O", 0.3331, 0.6793, 0.9645], ["O", 0.7281, 0.8373, 0.8492], ["Dy", 0.8521, 0.0392, 0.8135], ["O", 0.836, 0.207, 0.9643], ["O", 0.1436, 0.8149, 0.637], ["O", 0.0205, 0.5106, 0.964], ["O", 0.9978, 0.3576, 0.8476], ["O", 0.8749, 0.8152, 0.8901], ["O", 0.0098, 0.4981, 0.6363], ["O", 0.3725, 0.6388, 0.9139], ["O", 0.6431, 0.2822, 0.856], ["O", 0.2898, 0.615, 0.8536], ["O", 0.6399, 0.3762, 0.7963], ["O", 0.3367, 0.1648, 0.6365], ["Dy", 0.9662, 0.7594, 0.9299], ["O", 0.4824, 0.9421, 0.9103], ["O", 0.1554, 0.3793, 0.7339], ["O", 0.0074, 0.0019, 0.9651], ["O", 0.4277, 0.0806, 0.7769], ["O", 0.4188, 0.6098, 0.7522], ["Nb", 0.8348, 0.9985, 0.6655], ["O", 0.5169, 0.1784, 0.6912], ["Nb", 0.6284, 0.209, 0.7835], ["Nb", 0.8257, 0.9797, 0.885], ["O", 0.9465, 0.1109, 0.9153], ["O", 0.162, 0.3199, 0.6386], ["O", 0.1638, 0.7247, 0.9161], ["O", 0.6803, 0.8335, 0.6374], ["O", 0.8349, 0.151, 0.6376], ["Nb", 0.5504, 0.0941, 0.8751], ["O", 0.8303, 0.8234, 0.6809], ["O", 0.4259, 0.1574, 0.8972], ["O", 0.5273, 0.6737, 0.6923], ["O", 0.6493, 0.8365, 0.965], ["Nb", 0.6452, 0.6376, 0.6677], ["O", 0.1533, 0.8376, 0.9647], ["O", 0.6937, 0.645, 0.7643], ["O", 0.669, 0.5164, 0.6911], ["Dy", 0.0371, 0.3822, 0.6699], ["Nb", 0.1365, 0.2894, 0.7697], ["Nb", 0.1801, 0.5762, 0.9302], ["O", 0.6606, 0.8901, 0.7766], ["Dy", 0.2133, 0.1134, 0.8684], ["O", 0.6683, 0.315, 0.6375], ["Nb", 0.898, 0.7846, 0.8477], ["Dy", 0.5378, 0.401, 0.8373], ["O", 0.6694, 0.3383, 0.9625], ["Nb", 0.8298, 0.3524, 0.9388], ["Dy", 0.8614, 0.4229, 0.8718]]}, "definitions": "The barrier for holes is the channel's valence edge less the insulator's, and that for electrons is the insulator's conduction edge less the channel's. By our own rule, the glass's valence edge passes over one filled level for every 20 anions, which in oxides usually puts it 0.2 to 0.7 eV under the highest, and with nitrogen can put it further. Its conduction edge passes over up to as many empty levels that are spread over fewer than ten atoms.", "run_times": ["r²SCAN and HSE06 on the channel's crystal in our DFT code (8 atoms): 8 s on 16 vCPUs (Intel Xeon).", "melt, quench and vibrations of the glass with PET-MAD, 6 runs (99 atoms): 1,529 to 1,780 s each on 4 vCPUs (AMD EPYC).", "r²SCAN relaxation of the glass in our DFT code, 6 runs (99 atoms): 375 to 943 s each on 16 vCPUs (Intel Xeon).", "levels of the glass in our DFT code, once with HSE06 and twice with dielectric-dependent PBE0, 6 runs (99 atoms): 357 to 596 s each on 16 vCPUs (Intel Xeon).", "melt and quench of the insulator on the channel with PET-MAD, 10 runs (273 atoms): 925 to 1,387 s each on 16 vCPUs (AMD EPYC, Intel Xeon).", "r²SCAN relaxation of the stack in our DFT code, 10 runs (369 atoms): 254 to 592 s each on 16 vCPUs (Intel Xeon)."]}